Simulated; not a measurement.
{"reaction": "[Ce(C₆H₅O₇)(H₂O)₅]⁺ ⇌ [Ce(C₆H₅O₇)(OH)(H₂O)₄] + H⁺", "what": "Loss of a proton from Ce(IV) with 1 × citrate, at a net charge of +1", "ligand": {"name": "citrate", "as_a_neutral_molecule": "C₆H₈O₇", "SMILES_without_its_movable_protons,_and_with_its_donors_numbered": "[O-:1]C(CC([O-:4])=[O:5])(CC([O-:6])=[O:7])C([O-:2])=[O:3]"}, "about": "An equilibrium in water at 25 °C and infinite dilution, of the sort that decides what wet etches, cleans and polishes dissolve and keep in solution. A complex here has one central atom, and is given in its lowest form found, with whatever number of bound waters that has. Ions and ligands are crossed to fill series, so many of these species would really precipitate, polymerise or react further, or form too slowly to be seen, and none of that is considered.", "series": ["Loss of a proton from M(IV) with 1 × citrate, at a net charge of +1", "Loss of a proton from Ce(IV) with 1 × L, at a net charge of +1", "Loss of a proton from Ce(IV) with n × citrate, at a net charge of +4 − 3n", "Loss of a proton from Ce(IV) with 1 × citrate, at a net charge of q"], "method": {"solvent": "There are two models of the water, both inside a continuum. The fuller one gives each solute 12 explicit outer waters, beyond any that are bound to its centre. The other has no outer waters. The continuum has no hydrogen bonds, and hydrates small or highly charged ions too weakly, so without outer waters a reaction that neutralises charge is often too favourable by many powers of ten.", "structures": "The learned potential OrbMol-v2, with a cheap continuum and corrections from DFT, searched the number of bound waters, the donors, the protons' places, the shape and the conformation. The lowest forms were then relaxed in B3LYP-D4 by PySCF, in C-PCM water with SMD's radii, with def2-SVP on H to F, def2-TZVP on heavier atoms (less the main groups' f functions), and diffuse functions on N, chalcogens and halogens. They were ranked by their free energy in ωB97M-V, the main method, less 8 kJ/mol for each bound water, which is our estimate of its gain from outer waters. The lowest was given outer waters, as were any close second and any likely form with one or two more bound waters, which may last only among outer ones. The lowest of those was then taken, by that method and the potential's vibrations, or by DFT's own where those were in doubt. It's used in every method. The model with no outer waters uses the form from which that cluster was begun, which needn't be its own lowest. Except under its clusters, a species is described below as it is with no outer waters.", "outer_waters": "The learned potential searched about 250 arrangements of the outer waters on that form, and B3LYP-D4 relaxed the whole of the likeliest cluster in which the solute keeps its protons and ligands. Its vibrations are from one-sided differences of DFT's forces, less the potential's estimate of their anharmonic error. A solute X has the chemical potential of X(H₂O)₁₂, less that of (H₂O)₁₂ at a twelfth of the liquid's concentration. One minimum so stands for the liquid's many arrangements. Bound waters may come off as it relaxes, which leaves more than 12 outer ones, and those further ones are subtracted at water's own chemical potential. The solute's conformation isn't searched again among the waters, so it may keep an inner hydrogen bond that they would really open. A free ligand, or an ion with only water's ligands, usually has the mean of two or three independent searches. Any CCSD(T) value with outer waters is ωB97M-V's, plus what CCSD(T) changes in the reaction without them, in which each proton is for this counted as H₃O⁺ less H₂O. There is none if a species has another form among the waters.", "free_energies": "All methods share the terms for nuclear motion: a rigid rotor with B3LYP-D4's unscaled harmonic vibrations, from differences of its forces, with Grimme's free-rotor entropy for modes under about 100 cm⁻¹. Small imaginary wavenumbers, which waters' nearly free turns often give, count as real. The terms include the spin's multiplicity and the symmetry number, which for a complex and its clusters is that of its donors on the nearest ideal polyhedron, halved if it's chiral and its ligand isn't. A linear complex has the whole molecule's, if that is larger. Other forms, conformers and orbital degeneracy aren't counted. Solutes are at 1 mol/L, and water is the pure liquid.", "stand_ins": "So it searched again, with a closed-shell element standing in for the centre, for the forms and outer waters of [Ce(C₆H₅O₇)(H₂O)₅]⁺, and for the forms and outer waters of [Ce(C₆H₅O₇)(OH)(H₂O)₄]. DFT relaxed both results with the real element, and the second was taken if it was clearly lower or a new form.", "energies": "Final energies are single points by PySCF, in the def2-TZVPD basis with density fitting, in SMD's continuum of water at 25 °C, with SMD18's radii for Br and I and at least 2 Å for each metal. Elements past Kr have def2's scalar-relativistic core potentials, and there is no other relativity, no spin–orbit coupling and no counterpoise correction. The second continuum is C-PCM, with 1.2 times the van der Waals radii (1.32 Å for H, and at least 2.4 Å for metals) and no surface tensions. The values in a vacuum are on the same structures. There most ions with two or more negative charges don't bind their last electrons, which only the basis holds in. Ce has def2-TZVP, with no diffuse functions.", "water": "With outer waters, a water molecule's chemical potential is the step from (H₂O)₁₂ to (H₂O)₁₃, by the means of about 16 searches of each. Without them, it's that of one molecule in the continuum, at 55.34 mol/L.", "protons": "With outer waters, the proton's chemical potential is calculated, as the step from (H₂O)₁₂ to H⁺(H₂O)₁₂. Without them it isn't calculated: its hydration free energy is −1112.5 kJ/mol, which Tissandier and colleagues derived from measurements (as given by Kelly, Cramer and Truhlar, J. Phys. Chem. B 111, 408).", "properties": "Charges, spins and Wiberg's bond orders are of ωB97M-V's orbitals in SMD, in intrinsic atomic orbitals that are built on the free atoms' Hartree–Fock orbitals. The frontier levels are that calculation's too, where the lowest empty one is often a diffuse state, and the dipole is about the centre of mass.", "tests": "Of 464 species that were searched again with twice the starts, 13 came out over 14 kJ/mol lower with outer waters, which is 2.5 powers of ten in a constant, and 13 as much higher. The largest fall was 25 kJ/mol. Of 925 searches of outer waters on ions that had several, 1 ended over 25 kJ/mol above their middle one, or the lower of two. Such a stray is left out, but wouldn't be noticed in a complex with a ligand, which nearly always has only one. In 189 reactions with no outer waters, ωB97M-V/def2-QZVPPD was 2.9 kJ/mol from the main method on average (4.2% of their free energies' mean size). In 189 reactions with no outer waters, ωB97M-V by Psi4 was 0.9 kJ/mol from the main method on average (1.3% of their free energies' mean size).", "runs": "The runs below include those on rival forms, whose warnings needn't apply to the forms that are used."}, "results": [{"model": "with 12 outer waters", "equation": "[Ce(C₆H₅O₇)(H₂O)₅]⁺ ⇌ [Ce(C₆H₅O₇)(OH)(H₂O)₄] + H⁺", "known_error": "Against 183 pKa values of complexes and oxoacids that were measured, or follow from measured constants, ωB97M-V's values with 12 outer waters were 1.6 powers of ten off on average (26% of their mean size), with a mean error of −0.3. The other methods' average misses were: PBE0-D3(BJ) 2.2, r²SCAN-D4 2.6, CCSD(T) 2.1 (on 81). Between like-charged cases that differ only in the ion or the ligand, the 1548 changes were off by 55% of their measured mean size, and 90% of the 1221 of a power of ten or more had the right sign. Within one oxidation state, the 563 changes were off by 80% of their measured mean size, and 85% of the 362 of a power of ten or more had the right sign. The check of ωB97M-V, whose marks were 2 powers of ten, 50% and 85%, was missed. For the 50 with this case's charges, the mean error was −0.1, with a standard deviation of 2.5. For the 13 with this ligand, the mean error was −0.9, with a standard deviation of 1.4. Too few have this ion to give an error for those.", "scatter": "Independent searches of one solute's outer waters scatter by about 6 kJ/mol, which here is a standard deviation of about 1.4 in the value.", "pKa": {"ωB97M-V": 8.1, "PBE0-D3(BJ)": 6.3, "r²SCAN-D4": 6.3}, "agreement": "The 3 methods agree in sign, and span 1.8, or 22% of ωB97M-V's value. They share the structures and the model of the water, whose errors aren't in that spread."}, {"model": "with no outer waters", "equation": "[Ce(C₆H₅O₇)(H₂O)₅]⁺ ⇌ [Ce(C₆H₅O₇)(OH)(H₂O)₄] + H⁺", "known_error": "Against 184 pKa values of complexes and oxoacids that were measured, or follow from measured constants, ωB97M-V's values with no outer waters were 3.7 powers of ten off on average (61% of their mean size), with a mean error of −1.6. The other methods' average misses were: PBE0-D3(BJ) 3.7, r²SCAN-D4 3.6, LC-ωPBE-D3(BJ) 3.8, CCSD(T) 4.3 (on 98). Between like-charged cases that differ only in the ion or the ligand, the 1583 changes were off by 91% of their measured mean size, and 87% of the 1256 of a power of ten or more had the right sign. Within one oxidation state, the 564 changes were off by 118% of their measured mean size, and 85% of the 363 of a power of ten or more had the right sign. The check of ωB97M-V, whose marks were 2 powers of ten, 50% and 85%, was missed. For the 50 with this case's charges, the mean error was −2.6, with a standard deviation of 3.1. For the 13 with this ligand, the mean error was −1.4, with a standard deviation of 2.1. Too few have this ion to give an error for those.", "pKa": {"ωB97M-V": 1.2, "PBE0-D3(BJ)": 4.0, "r²SCAN-D4": 2.8, "LC-ωPBE-D3(BJ)": 3.9}, "agreement": "The 4 methods agree in sign, and span 2.8, or 233% of ωB97M-V's value. They share the structures and the model of the water, whose errors aren't in that spread.", "in_another_continuum": {"ωB97M-V in C-PCM": -2.9}}], "free_energy's_parts_kJ_per_mol": {"ωB97M-V energy in a vacuum": 878.2, "ωB97M-V SMD solvation": 296.3, "the protons' cited hydration": -1112.5, "B3LYP-D4 nuclear motion, with spin and symmetry": -54.8, "total with no outer waters": 7.1, "ωB97M-V change to the model with outer waters": 39.1, "total with 12 outer waters": 46.2}, "species": [{"species": "[Ce(C₆H₅O₇)(H₂O)₅]⁺", "spin": "singlet", "coordination_number": 8, "shape": "dodecahedral", "bonds_to_the_centre": [{"donor": "alcohol O of C₆H₅O₇", "B3LYP-D4_lengths_Å": [2.096], "ωB97M-V_bond_orders": [1.2]}, {"donor": "carboxyl O (like atom 4) of C₆H₅O₇", "B3LYP-D4_lengths_Å": [2.275], "ωB97M-V_bond_orders": [0.69]}, {"donor": "carboxyl O (like atom 2) of C₆H₅O₇", "B3LYP-D4_lengths_Å": [2.391], "ωB97M-V_bond_orders": [0.51]}, {"donor": "H₂O", "B3LYP-D4_lengths_Å": [2.502, 2.505, 2.511, 2.529, 2.56], "ωB97M-V_bond_orders": [0.37, 0.37, 0.36, 0.35, 0.34]}], "ωB97M-V_charges_e": {"Ce": 1.42, "C₆H₅O₇": -1.46, "H₂O, on average": 0.21}, "the_ligands'_movable_protons_are_on": {"carboxyl O (like atom 4)": 1}, "most_positive_proton": {"on": "O", "ωB97M-V_charge_e": 0.437, "B3LYP-D4_bond_length_Å": 0.971}, "ωB97M-V_levels_eV": {"highest filled": -10.113, "lowest empty": -1.889}, "ωB97M-V_dipole_D": 38.61, "ωB97M-V_SMD_solvation_energy_kJ_per_mol": -632.6, "B3LYP-D4_zero_point_energy_kJ_per_mol": 621.6, "symmetry_number": 0.5, "searched": {"relaxations by the learned potential": 1176, "constitutions ranked by DFT": 128, "forms that DFT began to relax": 31}, "other_forms": [{"form": "[Ce(C₆H₆O₇)(OH)(H₂O)₃]⁺", "spin": "singlet", "shape": "pentagonal bipyramidal", "donors": {"alcohol O of C₆H₆O₇": 1, "carboxyl O (like atom 4) of C₆H₆O₇": 1, "carboxyl O (like atom 2) of C₆H₆O₇": 1, "H₂O": 3, "OH": 1}, "the_ligands'_movable_protons_are_on": {"carboxyl O (like atom 4)": 2}, "free_energy_above_it_with_no_outer_waters_kJ_per_mol": {"ωB97M-V": 9.2, "PBE0-D3(BJ)": 10.6, "r²SCAN-D4": 18.6, "LC-ωPBE-D3(BJ)": 2.2}}], "B3LYP-D4_harmonic_wavenumbers_cm⁻¹": "22 41 45 52 58 70 75 90 95 103 109 114 115 120 124 133 139 143 167 176 188 198 204 223 232 238 244 257 267 273 277 306 309 323 329 332 338 356 383 421 440 456 464 474 479 498 524 553 591 629 685 710 746 819 855 892 919 942 960 1004 1072 1109 1133 1214 1272 1313 1325 1332 1350 1389 1407 1417 1490 1555 1557 1557 1558 1560 1604 1631 1738 2770 3059 3061 3128 3146 3741 3743 3743 3744 3745 3822 3824 3824 3825 3826", "B3LYP-D4_atoms_Å": "Ce 0.000 0.000 0.000; O -1.658 1.173 -0.520; C -1.691 1.994 -1.661; C -0.957 3.317 -1.365; C 0.464 3.211 -0.816; O 0.879 2.063 -0.384; O 1.170 4.225 -0.781; C -3.181 2.247 -2.003; C -3.525 3.327 -3.016; O -2.882 3.331 -4.170; O -4.404 4.151 -2.799; C -0.952 1.207 -2.780; O -0.212 0.258 -2.368; O -1.085 1.527 -3.978; H -1.544 3.865 -0.609; H -0.919 3.952 -2.262; H -3.686 2.511 -1.066; H -3.622 1.304 -2.369; O 2.176 -0.605 -1.096; O 0.466 1.001 2.245; O -1.804 -0.826 1.567; O -0.712 -2.213 -0.934; O 1.110 -1.811 1.430; H -2.155 2.616 -4.191; H 2.933 -0.710 -0.495; H 2.471 0.008 -1.789; H 1.288 1.514 2.325; H 0.443 0.409 3.015; H -2.696 -0.823 1.181; H -1.671 -1.723 1.915; H -1.185 -2.162 -1.781; H -1.270 -2.754 -0.351; H 1.477 -2.559 0.932; H 1.831 -1.499 2.002", "forms_compared_with_outer_waters": {"about": "Each is from its own search, and as DFT left it. Their free energies are by ωB97M-V and the learned potential's vibrations, and are unsure by about 10 kJ/mol. ", "forms": [{"form": "[Ce(C₆H₅O₇)(H₂O)₅]⁺", "spin": "singlet", "shape": "dodecahedral", "donors": {"alcohol O of C₆H₅O₇": 1, "carboxyl O (like atom 4) of C₆H₅O₇": 1, "carboxyl O (like atom 2) of C₆H₅O₇": 1, "H₂O": 5}, "the_ligands'_movable_protons_are_on": {"carboxyl O (like atom 4)": 1}, "free_energy_kJ_per_mol": 0}, {"form": "[Ce(C₆H₅O₇)(H₂O)₆]⁺", "spin": "singlet", "shape": "capped square antiprismatic", "donors": {"alcohol O of C₆H₅O₇": 1, "carboxyl O (like atom 4) of C₆H₅O₇": 1, "carboxyl O (like atom 2) of C₆H₅O₇": 1, "H₂O": 6}, "the_ligands'_movable_protons_are_on": {"carboxyl O (like atom 4)": 1}, "free_energy_kJ_per_mol": 11}]}, "its_clusters_with_outer_waters": [{"hydrogen_bonds_given_to_the_outer_waters": 9, "hydrogen_bonds_taken_from_them": 5, "ωB97M-V_charge_on_them_e": 0.39, "B3LYP-D4_bonds_to_the_centre_Å": {"alcohol O of C₆H₅O₇": [2.116], "carboxyl O (like atom 4) of C₆H₅O₇": [2.298], "carboxyl O (like atom 2) of C₆H₅O₇": [2.454], "H₂O": [2.413, 2.449, 2.472, 2.493, 2.592]}, "ωB97M-V_chemical_potential_less_that_with_no_outer_waters_kJ_per_mol": -35.0}], "the_first_cluster's_B3LYP-D4_atoms_Å": "Ce 0.000 0.000 0.000; O -1.745 0.907 -0.780; C -1.800 1.624 -1.984; C -1.257 3.054 -1.770; C 0.136 3.156 -1.160; O 0.634 2.134 -0.567; O 0.749 4.239 -1.235; C -3.283 1.648 -2.432; C -3.697 2.592 -3.550; O -2.992 2.581 -4.668; O -4.677 3.317 -3.449; C -0.894 0.861 -2.984; O -0.032 0.100 -2.451; O -1.027 1.018 -4.220; H -1.942 3.574 -1.080; H -1.256 3.621 -2.711; H -3.880 1.913 -1.551; H -3.571 0.629 -2.740; O 2.339 -0.225 -0.691; O 0.262 1.221 2.064; O -1.879 -0.696 1.484; O -0.407 -2.311 -0.777; O 1.291 -1.618 1.560; H -2.193 1.954 -4.589; H 2.509 -1.137 -1.024; H 2.753 0.427 -1.321; H 1.126 1.703 2.123; H 0.104 0.771 2.939; H -2.559 -1.169 0.933; H -1.634 -1.318 2.193; H -1.050 -2.351 -1.541; H -0.776 -2.937 -0.101; H 1.705 -2.298 1.005; H 2.051 -1.120 1.987; O 2.198 -2.833 -1.567; H 2.599 -3.644 -1.222; H 1.260 -2.835 -1.263; O -1.027 -1.726 -5.046; H -1.101 -0.752 -4.987; H -0.090 -1.882 -4.790; O 2.718 2.385 2.100; H 2.936 2.861 1.258; H 2.915 3.010 2.815; O -2.262 -2.420 -2.709; H -2.571 -3.328 -2.840; H -1.854 -2.161 -3.578; O 3.266 -0.253 2.699; H 3.172 0.697 2.448; H 4.133 -0.522 2.361; O 3.456 1.673 -2.204; H 4.377 1.493 -2.446; H 3.496 2.412 -1.550; O 3.227 3.652 -0.279; H 2.343 3.979 -0.598; H 3.815 4.422 -0.270; O -3.571 -2.178 -0.043; H -3.079 -2.968 0.264; H -3.271 -2.059 -0.963; O -0.580 -2.600 3.239; H -0.315 -3.220 3.936; H 0.236 -2.379 2.724; O 1.581 -1.540 -4.003; H 1.909 -2.154 -3.315; H 1.088 -0.870 -3.478; O -1.631 -3.937 1.019; H -1.325 -3.603 1.894; H -1.459 -4.890 1.016; O -0.192 -0.028 4.402; H -0.986 0.318 4.839; H -0.426 -0.942 4.130"}, {"species": "[Ce(C₆H₅O₇)(OH)(H₂O)₄]", "spin": "singlet", "coordination_number": 8, "shape": "square antiprismatic", "bonds_to_the_centre": [{"donor": "alcohol O of C₆H₅O₇", "B3LYP-D4_lengths_Å": [2.184], "ωB97M-V_bond_orders": [0.89]}, {"donor": "carboxyl O (like atom 4) of C₆H₅O₇", "B3LYP-D4_lengths_Å": [2.349], "ωB97M-V_bond_orders": [0.58]}, {"donor": "carboxyl O (like atom 2) of C₆H₅O₇", "B3LYP-D4_lengths_Å": [2.397], "ωB97M-V_bond_orders": [0.5]}, {"donor": "OH", "B3LYP-D4_lengths_Å": [2.126], "ωB97M-V_bond_orders": [1.15]}, {"donor": "H₂O", "B3LYP-D4_lengths_Å": [2.57, 2.58, 2.58, 2.601], "ωB97M-V_bond_orders": [0.31, 0.31, 0.31, 0.29]}], "ωB97M-V_charges_e": {"Ce": 1.33, "C₆H₅O₇": -1.74, "H₂O, on average": 0.18, "OH": -0.29}, "the_ligands'_movable_protons_are_on": {"carboxyl O (like atom 4)": 1}, "most_positive_proton": {"on": "O", "ωB97M-V_charge_e": 0.431, "B3LYP-D4_bond_length_Å": 0.971}, "ωB97M-V_levels_eV": {"highest filled": -9.7, "lowest empty": -1.282}, "ωB97M-V_dipole_D": 24.42, "ωB97M-V_SMD_solvation_energy_kJ_per_mol": -336.3, "B3LYP-D4_zero_point_energy_kJ_per_mol": 586.5, "symmetry_number": 0.5, "searched": {"relaxations by the learned potential": 560, "constitutions ranked by DFT": 64, "forms that DFT began to relax": 18}, "other_forms": [{"form": "[Ce(C₆H₅O₇)(OH)(H₂O)₃]", "spin": "singlet", "shape": "capped octahedral", "donors": {"alcohol O of C₆H₅O₇": 1, "carboxyl O (like atom 4) of C₆H₅O₇": 1, "carboxyl O (like atom 2) of C₆H₅O₇": 1, "OH": 1, "H₂O": 3}, "the_ligands'_movable_protons_are_on": {"carboxyl O (like atom 4)": 1}, "free_energy_above_it_with_no_outer_waters_kJ_per_mol": {"ωB97M-V": 2.9, "PBE0-D3(BJ)": -3.9, "r²SCAN-D4": 2.3, "LC-ωPBE-D3(BJ)": -4.5}}, {"form": "[Ce(C₆H₅O₇)(OH)(H₂O)₂]", "spin": "singlet", "shape": "octahedral", "donors": {"alcohol O of C₆H₅O₇": 1, "carboxyl O (like atom 4) of C₆H₅O₇": 1, "carboxyl O (like atom 2) of C₆H₅O₇": 1, "OH": 1, "H₂O": 2}, "the_ligands'_movable_protons_are_on": {"carboxyl O (like atom 4)": 1}, "free_energy_above_it_with_no_outer_waters_kJ_per_mol": {"ωB97M-V": 7.9, "PBE0-D3(BJ)": 1.5, "r²SCAN-D4": 14.4, "LC-ωPBE-D3(BJ)": -6.2}}], "B3LYP-D4_harmonic_wavenumbers_cm⁻¹": "39i 21i 37 46 49 66 70 75 82 86 93 99 104 110 121 133 136 142 148 161 167 185 193 207 213 220 222 230 247 261 310 318 327 333 352 376 378 395 417 422 430 452 463 503 513 538 559 565 619 668 708 764 808 852 901 913 916 932 956 1059 1109 1124 1244 1251 1289 1321 1334 1364 1387 1400 1404 1466 1561 1563 1572 1576 1602 1636 1741 2906 3052 3056 3120 3155 3746 3750 3751 3760 3780 3824 3831 3832 3840", "B3LYP-D4_atoms_Å": "Ce 0.000 0.000 0.000; O -1.873 -0.863 0.719; C -3.106 -0.231 0.450; C -3.361 0.888 1.478; C -2.286 1.968 1.587; O -1.159 1.787 0.990; O -2.531 2.982 2.262; C -4.234 -1.284 0.492; C -4.248 -2.153 1.737; O -3.068 -2.471 2.254; O -5.278 -2.589 2.229; C -3.028 0.389 -0.973; O -1.845 0.440 -1.466; O -4.051 0.808 -1.531; H -3.451 0.436 2.480; H -4.320 1.384 1.269; H -5.218 -0.813 0.383; H -4.099 -1.979 -0.355; O 2.532 0.424 0.261; O 0.584 -1.145 -1.693; O 0.624 0.203 2.517; O 0.683 2.004 -1.458; O 0.743 -2.266 0.987; H -2.357 -1.962 1.742; H 3.058 0.169 -0.514; H 2.939 -0.038 1.013; H -0.064 -1.577 -2.273; H 0.960 -0.580 2.981; H -0.119 0.524 3.053; H -0.064 2.283 -2.011; H 0.920 2.790 -0.938; H 0.689 -2.966 0.317; H 0.199 -2.577 1.728", "forms_compared_with_outer_waters": {"about": "Each is from its own search, and as DFT left it. Their free energies are by ωB97M-V and the learned potential's vibrations, and are unsure by about 10 kJ/mol. ", "forms": [{"form": "[Ce(C₆H₅O₇)(OH)(H₂O)₄]", "spin": "singlet", "shape": "square antiprismatic", "donors": {"alcohol O of C₆H₅O₇": 1, "carboxyl O (like atom 4) of C₆H₅O₇": 1, "carboxyl O (like atom 2) of C₆H₅O₇": 1, "H₂O": 4, "OH": 1}, "the_ligands'_movable_protons_are_on": {"carboxyl O (like atom 4)": 1}, "free_energy_kJ_per_mol": 0}, {"form": "[Ce(C₆H₅O₇)(OH)(H₂O)₄]", "spin": "singlet", "shape": "dodecahedral", "donors": {"alcohol O of C₆H₅O₇": 1, "carboxyl O (like atom 4) of C₆H₅O₇": 1, "carboxyl O (like atom 2) of C₆H₅O₇": 1, "H₂O": 4, "OH": 1}, "the_ligands'_movable_protons_are_on": {"carboxyl O (like atom 4)": 1}, "free_energy_kJ_per_mol": 37}]}, "its_clusters_with_outer_waters": [{"hydrogen_bonds_given_to_the_outer_waters": 7, "hydrogen_bonds_taken_from_them": 8, "ωB97M-V_charge_on_them_e": 0.03, "B3LYP-D4_bonds_to_the_centre_Å": {"alcohol O of C₆H₅O₇": [2.179], "carboxyl O (like atom 4) of C₆H₅O₇": [2.349], "carboxyl O (like atom 2) of C₆H₅O₇": [2.45], "OH": [2.212], "H₂O": [2.522, 2.541, 2.547, 2.559]}, "ωB97M-V_chemical_potential_less_that_with_no_outer_waters_kJ_per_mol": -2.9}], "the_first_cluster's_B3LYP-D4_atoms_Å": "Ce 0.000 0.000 0.000; O -1.991 -0.570 0.679; C -3.163 0.076 0.238; C -3.334 1.439 0.957; C -2.229 2.451 0.686; O -1.015 2.020 0.639; O -2.510 3.653 0.538; C -4.375 -0.839 0.497; C -4.481 -1.368 1.916; O -3.339 -1.646 2.533; O -5.550 -1.583 2.466; C -2.993 0.362 -1.275; O -1.765 0.414 -1.649; O -3.969 0.572 -2.004; H -3.337 1.253 2.044; H -4.299 1.886 0.687; H -5.313 -0.335 0.240; H -4.283 -1.729 -0.150; O 2.461 0.163 0.612; O 0.539 -1.272 -1.727; O 0.241 0.187 2.541; O 1.053 1.695 -1.543; O 0.369 -2.341 0.933; H -2.579 -1.341 1.939; H 2.999 0.390 -0.187; H 2.788 -0.722 0.929; H 0.229 -0.938 -2.585; H 1.135 0.407 2.845; H -0.008 -0.652 3.004; H 0.438 1.932 -2.284; H 1.278 2.571 -1.122; H 0.010 -3.019 0.308; H -0.052 -2.469 1.819; O -0.469 -3.737 -1.230; H -0.102 -2.888 -1.589; H 0.137 -4.429 -1.536; O 3.660 0.820 -1.776; H 2.751 1.147 -1.960; H 3.634 -0.133 -2.030; O 3.151 -1.875 -2.195; H 2.193 -1.707 -1.992; H 3.489 -2.345 -1.418; O -0.909 4.668 -1.554; H 0.025 4.584 -1.283; H -1.422 4.380 -0.765; O -0.477 -2.256 3.488; H -1.391 -2.398 3.779; H 0.110 -2.733 4.127; O 1.759 4.096 -0.528; H 2.723 3.896 -0.484; H 1.456 4.053 0.413; O 0.836 3.642 2.018; H 0.186 3.019 1.629; H 1.617 3.094 2.253; O 3.043 -2.312 1.494; H 2.106 -2.527 1.269; H 3.582 -2.852 0.896; O -0.898 2.467 -3.279; H -1.019 3.270 -2.718; H -1.402 1.759 -2.821; O 4.365 3.131 -0.171; H 4.125 2.849 0.737; H 4.288 2.314 -0.702; O 3.207 2.199 2.259; H 2.956 1.381 1.763; H 3.672 1.898 3.053; O 1.223 -3.556 5.166; H 1.806 -2.942 5.642; H 1.829 -4.121 4.660"}], "run_times": ["a search by a learned potential (OrbMol-v2, with a cheap continuum), with single points by B3LYP-D4 in C-PCM water in PySCF (40 atoms): 2,484 s on 16 vCPUs (AMD EPYC).", "relaxation of the likeliest forms by B3LYP-D4 in C-PCM water, in PySCF, 7 runs (30 to 43 atoms): 658 to 6,906 s each on 16 vCPUs (AMD EPYC, Intel Xeon).", "a search by a learned potential (OrbMol-v2, with a cheap continuum), with single points and forces by B3LYP-D4 in C-PCM water in PySCF, 3 runs (37 to 43 atoms): 2,595 to 2,850 s each on 16 vCPUs (AMD EPYC, Intel Xeon).", "a search by a learned potential (OrbMol-v2, with a cheap continuum and a closed-shell stand-in for the centre), with single points and forces by B3LYP-D4 in C-PCM water in PySCF, 2 runs (42 to 43 atoms): 3,674 to 4,447 s each on 16 vCPUs (AMD EPYC, Intel Xeon).", "a search by a learned potential (OrbMol-v2, with a cheap continuum), with single points by B3LYP-D4 in C-PCM water in PySCF (3 atoms): 18 s on 8 vCPUs (AMD EPYC).", "relaxation of the likeliest forms by B3LYP-D4 in C-PCM water, in PySCF (3 atoms): 17 s on 4 vCPUs (AMD EPYC).", "vibrations by B3LYP-D4 in C-PCM water, in PySCF (3 atoms): 5 s on 4 vCPUs (AMD EPYC).", "def2-TZVPD single points in PySCF, in four functionals in SMD water, and in ωB97M-V also in C-PCM and a vacuum (3 atoms): 11 s on 4 vCPUs (AMD EPYC).", "def2-TZVPD single points in PySCF, in four functionals in SMD water, and in ωB97M-V also in C-PCM and a vacuum, 18 runs (30 to 40 atoms): 902 to 1,986 s each on 16 vCPUs (AMD EPYC, Intel Xeon).", "vibrations by B3LYP-D4 in C-PCM water, in PySCF, 7 runs (27 to 34 atoms): 1,216 to 2,383 s each on 32 vCPUs (AMD EPYC, Intel Xeon).", "a search for forms with more bound waters by a learned potential (OrbMol-v2, with a cheap continuum), with single points by B3LYP-D4 in C-PCM water in PySCF, 2 runs (36 to 37 atoms): 180 to 242 s each on 16 vCPUs (AMD EPYC).", "a search of outer waters by a learned potential (OrbMol-v2, with a cheap continuum), 4 runs (69 to 73 atoms): 1,772 to 2,343 s each on 32 vCPUs (AMD EPYC).", "relaxation with outer waters by B3LYP-D4 in C-PCM water, in PySCF, 8 runs (69 to 73 atoms): 2,802 to 5,332 s each on 32 vCPUs (AMD EPYC, Intel Xeon).", "a search of outer waters by a learned potential (OrbMol-v2, with a cheap continuum), with a closed-shell stand-in for the centre, 4 runs (69 to 73 atoms): 1,476 to 2,552 s each on 32 vCPUs (AMD EPYC, Intel Xeon).", "def2-TZVPD single points in PySCF, in three functionals in SMD water, 4 runs (69 to 73 atoms): 2,202 to 2,757 s each on 60 vCPUs (AMD EPYC, Intel Xeon).", "vibrations with outer waters by B3LYP-D4 in C-PCM water, in PySCF, 12 runs (69 to 70 atoms): 3,013 to 7,911 s each on 32 vCPUs (AMD EPYC, Intel Xeon).", "def2-TZVPD single points in PySCF, in four functionals in SMD water, and in ωB97M-V also in C-PCM and a vacuum, 2 runs (27 atoms): 1,486 to 1,507 s each on 8 vCPUs (AMD EPYC)."]}